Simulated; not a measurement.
{"formula": "NiV2O6", "space_group": "C2/c", "property": "relaxed structure and formation energy", "method": {"name": "r²SCAN+U (U = 2.4 eV on Ni and 1 eV on V)", "program": "dft", "known_error": "On oxides and halides with a U in our tests, it missed measured formation enthalpies by 0.03 eV per atom and volumes by 1% on average. Its competing phases and elements may have used one too. Put on one zero, their energies agreed within 0.13 meV per atom in nine of ten, but about one magnetic run in fifty ended in another state."}, "notes": ["A learned potential took the relaxation's first steps, and DFT finished it. No distortion of lower symmetry was looked for, except any that an order of spins or orbitals brings, so the crystal may be unstable against one.", "The hull is built from a list of measured and predicted phases of these elements, in the same method. Most of those were relaxed by a learned potential and then loosely by DFT, which in a few left the potential's cell as it was.", "The energies of the metals with a U, and of O₂, F₂ and Cl₂, each have a shift that is fitted to measured formation enthalpies.", "A label such as O1 counts that element's sites, in the structure's order.", "The formation energy is relative to Ni's fitted energy, V's fitted energy and O₂'s fitted energy.", "The relaxed crystal is itself among the listed phases, one from the Materials Project.", "In our tests on oxides of divalent Mn or Ni, the gap in r²SCAN with a U was mostly too narrow, by up to 1.8 eV.", "r²SCAN+U can choose the wrong magnetic order, or give one to a crystal that really has none."], "caution": "Some of these results are doubtful; see the notes after them.", "values": {"formation_energy_eV_per_atom": -2.107, "energy_above_hull_meV_per_atom": 1, "band_gap_eV": 2.89, "gap_is_direct": false, "least_direct_gap_eV": 2.97, "density_g_per_cm3": 3.61, "volume_Å3_per_atom": 13.11, "magnetic_order": "ferromagnetic", "kind_of_order_is_decided_in_this_method": false, "net_moment_μB_per_formula_unit": 2.0, "dimensions_of_bonding": 3, "is_polar": false, "nearest_neighbours_Å": {"V–O": 1.64, "Ni–O": 2.01}, "neighbours": {"Ni": "6 O (2 at 2.01, 2 at 2.08 and 2 at 2.11 Å) [NiO₆ octahedron, angles 79 to 100°]", "V": "4 O at 1.64 to 1.77 Å [VO₄ tetrahedron]", "O1": "1 V at 1.69 Å and 2 Ni at 2.08 and 2.11 Å", "O2": "2 V at 1.76 and 1.77 Å (139° apart)", "O3": "1 V at 1.64 Å and 1 Ni at 2.01 Å (V–O–Ni 150°)"}, "shortest_distances_of_other_pairs_Å": {"Ni–Ni": 3.23, "V–V": 3.31, "Ni–V": 3.31}, "lowest_mixture_of_other_formulas": [{"formula": "Ni2V2O7", "space_group": "P2_1/c", "share_of_atoms": 0.611, "formation_energy_eV_per_atom": -1.987, "structure_is_from": "the Materials Project"}, {"formula": "V2O5", "space_group": "P4/n", "share_of_atoms": 0.389, "formation_energy_eV_per_atom": -2.296, "structure_is_from": "our own calculations"}], "energy_above_that_mixture_meV_per_atom": 1}, "measured": ["Measured on V2NiO6 (P-1): volume 10.88 Å³/atom (diffraction)."], "structure": {"cell": {"a": 9.902, "b": 8.893, "c": 5.742, "beta": 110.99}, "sites": [["Ni", "4e", 0, 0.0833, 0.25], ["V", "8f", 0.2039, 0.4078, 0.2427], ["O", "8f", 0.1138, 0.0809, 0.6392], ["O", "8f", 0.1386, 0.4896, 0.9436], ["O", "8f", 0.1466, 0.2331, 0.2248]], "relaxed_in": "r²SCAN+U (U = 2.4 eV on Ni and 1 eV on V)", "before_relaxation": {"source": "a calculated one from the Materials Project", "space_group": "C2/c", "cell": {"a": 9.868, "b": 8.854, "c": 5.728, "beta": 111.03}, "sites": [["Ni", "4e", 0, 0.0823, 0.25], ["V", "8f", 0.2041, 0.4068, 0.2432], ["O", "8f", 0.1114, 0.0812, 0.6378], ["O", "8f", 0.1378, 0.4874, 0.9414], ["O", "8f", 0.146, 0.2299, 0.2276]]}}, "notes_on_the_results": {"notes": ["Through its 6 O, Ni shares edges with 2 Ni, and corners with 6 V. Through its 4 O, V shares corners with 3 Ni and 2 V (V–O–V 139°).", "The V₂O₅ in the mixture lies 11 meV per atom below a measured form, which is in space group Pmmn (COD 2020756).", "Another structure of this formula, a measured one (COD 2002496) in space group P-1, is level with the crystal, and its volume is about 17% smaller.", "The magnetic order is undecided, since the lowest states are too close to rank with confidence.", "The gap depends on the order: in r²SCAN+U and on the same k-points, another state, with opposed spins and no net moment, has a gap that is 0.08 eV wider.", "Occupations of the d shells' natural orbitals, out of 1 for each spin, with U = 2.4 eV on Ni and 1 eV on V: Ni, majority 1.00 × 2, 0.99 × 2, 0.98 and minority 0.99 × 3, 0.13, 0.12; V, majority 0.37, 0.36, 0.33, 0.30, 0.29 and minority 0.36, 0.35, 0.32, 0.28, 0.26.", "The band gap is indirect, from the zone-boundary point k = (1, 0, 0) to a point near k = (0.79, 0, −0.28). Both edges of the gap belong to the majority spin. The least direct gap within one spin lies at a point near k = (0, 0.86, 0). Here k is in the reciprocal axes of the conventional cell."]}, "run_times": {"relaxation_and_ground_state": ["r²SCAN+U single point, 7 runs (18 atoms): from 6 s (36 k-points, light settings) to 25 s (60 k-points, spin-polarised, light settings) on 4 vCPUs, summing to 1.7 min.", "r²SCAN+U single point, 14 runs (spin-polarised): from 4 s (18 atoms, 4×4×4 k-mesh, light settings) to 2.1 min (72 atoms, 64 k-points) on 16 vCPUs (AMD EPYC), summing to 5.7 min.", "r²SCAN+U relaxation (18 atoms, 36 k-points, spin-polarised, 7 steps): 13 s on 16 vCPUs (AMD EPYC).", "r²SCAN+U single point with band energies, 3 runs (18 atoms, 256 k-points, spin-polarised): from 17 s (bands at 61 k-points) to 28 s (bands at 108 k-points) on 16 vCPUs (AMD EPYC), summing to 63 s.", "Together these used 2.0 vCPU-hours."]}}